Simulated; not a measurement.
{"formula": "ZrPt6Cd", "space_group": "P4/mmm", "property": "orbital make-up of the electronic states", "method": {"name": "r²SCAN, with Löwdin's projections of the states", "program": "our DFT code", "known_error": "In our tests on 61 crystals, our DFT code and VASP agreed within 0.05 eV on a centre and 1 point on a share nine times in ten, but another choice of orbitals often changes a share by 10 to 60% of itself, and typically moves a centre by 0.1 eV, or by 0.3 for an early metal's d and 0.7 for a metal's p."}, "notes": ["Our DFT code projects the states on free atoms' orbitals, made orthogonal by Löwdin's method, and our own script averages over energy, so counts and shares are approximate.", "A shell's centre is the mean energy of the middle 80% of its filled states, over all its element's atoms, and its marks are the means around their 10% and 90% points. Its count includes its share of the bonds, so a formally empty shell has one too.", "In our tests against measurement (in arXiv:1505.05245 and arXiv:2007.11150), r²SCAN put the d states of Zn and Cd 1.6 to 3.2 eV too high.", "Energies are from the Fermi level, and states are counted down to −12 eV, or −17 for Zr 4d and Cd 4d. A shell may have gaps between its marks, so its centre is a mean and needn't be a level. Weight in a distant band can pull a mark far out, and the centre too.", "Densities of states are of both spins, and are converged to about 5%, except beside narrow peaks and in dips. Those at the Fermi level are averaged over about 0.1 eV, so beside a steep edge they take in its tail.", "The rest of the states lies in shells that aren't named, such as most elements' outer s, or in no orbital, as between the atoms. Most metals' empty p shells aren't projected on, so their neighbours' counts and shares take in part of that weight.", "These states are calculated without spin–orbit coupling, which would split Pt 5d."], "values": {"filled_shells": {"Zr 4d": {"electrons_per_atom": 2.9, "centre_eV": -3.55, "lower_mark_eV": -6.0, "upper_mark_eV": -0.8}, "Pt 5d": {"electrons_per_atom": 9.0, "centre_eV": -3.23, "lower_mark_eV": -5.5, "upper_mark_eV": -1.0}, "Cd 4d": {"electrons_per_atom": 10.0, "centre_eV": -8.75, "lower_mark_eV": -8.9, "upper_mark_eV": -7.4}}, "states_at_the_fermi_level_per_eV_per_atom": 0.73, "mean_states_per_eV_per_atom_in_ranges_from_the_fermi_level": {"−1.5 to 0 eV": 0.88, "−0.3 to 0 eV": 0.84, "0 to 0.3 eV": 0.5, "0 to 1.5 eV": 0.2}, "shares_at_the_fermi_level_percent": {"Pt 5d": 84, "Zr 4d": 4, "the rest": 12}, "states_at_the_fermi_level_per_eV_per_atom_of_its_element": {"Zr 4d": 0.21, "Pt 5d": 0.82, "Cd 4d": 0.014}}, "structure": {"cell": {"a": 4.024, "c": 7.974}, "sites": [["Zr", "1a", 0, 0, 0], ["Pt", "1c", 0.5, 0.5, 0], ["Pt", "1d", 0.5, 0.5, 0.5], ["Pt", "4i", 0, 0.5, 0.2466], ["Cd", "1b", 0, 0, 0.5]], "relaxed_in": "r²SCAN", "starting_structure": "a calculated one from the Alexandria database"}, "ground_state": {"method": "r²SCAN", "program": "our DFT code", "energy_above_hull_meV_per_atom": 0, "magnetic_order": "none"}, "notes_on_the_results": {"notes": ["Within 1.5 eV of the Fermi level the density of states, per eV and atom and averaged over about 0.1 eV, is highest (1.34) at the lower end of that range. Within 1.5 eV of the Fermi level it is lowest (0.058) at +1.00 eV."]}, "run_times": {"this_property": ["Our DFT code, r²SCAN single point with density of states (8 atoms, 405 k-points, 2,304-point k-mesh for the density of states): 23 s on 16 vCPUs (Intel Xeon)."]}}